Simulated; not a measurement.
{"formula": "Ca5Ga2P6", "space_group": "Pbam", "property": "electric field gradients and quadrupole couplings", "method": {"name": "r²SCAN", "program": "dft", "known_error": "In our tests on 74 crystals, 83 quadrupole couplings of various elements lay typically 10% from the measured ones, and within 25% four times in five, though small ones can be far off."}, "notes": ["The gradients are for atoms at rest. Vzz is the tensor's principal value of largest size. A coupling is the size of eQVzz/h, for the isotope's tabulated quadrupole moment Q (Stone, IAEA, INDC(NDS)-0833, 2021). A site's number counts its element's sites in the structure's order."], "structure": {"cell": {"a": 11.118, "b": 12.781, "c": 4.01}, "sites": [["Ca", "2a", 0, 0, 0], ["Ca", "4g", 0.0866, 0.2547, 0], ["Ca", "4g", 0.177, 0.5133, 0], ["Ga", "4h", 0.174, 0.7124, 0.5], ["P", "4g", 0.161, 0.8158, 0], ["P", "4h", 0.0153, 0.413, 0.5], ["P", "4h", 0.1569, 0.1002, 0.5]], "relaxed_in": "r²SCAN", "starting_structure": "a guess, made by putting other elements into another crystal's structure, and relaxing or resizing it with learned potentials"}, "values": {"sites": {"Ca1": {"Vzz_1e21_V_per_m2": 1.16, "asymmetry": 0.73, "isotope": "43Ca", "quadrupole_coupling_size_MHz": 1.15, "highest_NQR_line_MHz": 0.232}, "Ca2": {"Vzz_1e21_V_per_m2": 0.87, "asymmetry": 0.42, "isotope": "43Ca", "quadrupole_coupling_size_MHz": 0.858, "highest_NQR_line_MHz": 0.181}, "Ca3": {"Vzz_1e21_V_per_m2": 1.95, "asymmetry": 0.41, "isotope": "43Ca", "quadrupole_coupling_size_MHz": 1.93, "highest_NQR_line_MHz": 0.405}, "Ga": {"Vzz_1e21_V_per_m2": 7.94, "asymmetry": 0.01, "Vzz_axis": "towards a neighbouring P", "isotope": "69Ga", "quadrupole_coupling_size_MHz": 32.8, "highest_NQR_line_MHz": 16.4}, "P1": {"Vzz_1e21_V_per_m2": -7.77, "asymmetry": 0.69}, "P2": {"Vzz_1e21_V_per_m2": 10.9, "asymmetry": 0.68}, "P3": {"Vzz_1e21_V_per_m2": 6.07, "asymmetry": 0.37}}}, "ground_state": {"method": "r²SCAN", "program": "dft", "energy_above_hull_meV_per_atom": 0, "magnetic_order": "none"}, "notes_on_the_results": {"notes": ["Among the atoms of Ga, Vzz lies along 2 different directions.", "By Löwdin's projections, Ga's p orbital along the axis of Vzz holds 0.62 electrons, and the two across it 0.68 each on average. These counts move charge from anions to cations, so they compare only between sites with like neighbours, and to about 0.03 electron. In our tests an imbalance of under 0.2 electron followed the gradient poorly.", "The remaining notes are on the crystal's structure and ground state.", "At its size, the gap in r²SCAN is typically 20 to 40% too narrow, by our tests, and can be under half the real one."]}, "run_times": {"this_property": ["r²SCAN single point with electric field gradients (26 atoms, 84 k-points): 12 s on 16 vCPUs (AMD EPYC).", "r²SCAN single point (26 atoms, 84 k-points): 23 s on 16 vCPUs (AMD EPYC).", "Together these used 9.3 vCPU-minutes."]}}